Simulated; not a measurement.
{"formula": "Nb5RuPt4", "space_group": "P4/mmm", "property": "plasma frequency and Fermi velocity", "method": {"name": "r²SCAN", "program": "The DFT code and BoltzTraP2 26.3.1", "known_error": "In our tests on 28 metals, its plasma frequencies missed the measured ones by 13% in the median and were mostly too high, most of all in the magnets Fe and FeSn, at 1.7 and 2.6 times the measured."}, "notes": ["BoltzTraP2 interpolated the bands from 338 irreducible k-points. The sums over the Fermi surface are at 300 K, without spin–orbit coupling. The plasma frequency is Drude's, unscreened. All electrons are taken to have one mean free path λ, which isn't calculated. Correlations that make electrons heavier are left out."], "values": {"plasma_frequency_eV": 5.58, "rms_fermi_velocity_1e5_m_per_s": 5.0, "resistivity_times_mean_free_path_1e-16_ohm_m2": 8.71, "lowest_plasma_frequency_eV": 3.64, "highest_plasma_frequency_eV": 6.33, "resistivity_times_mean_free_path_along_best_axis_1e-16_ohm_m2": 6.77, "resistivity_times_mean_free_path_along_worst_axis_1e-16_ohm_m2": 20.4}, "structure": {"cell": {"a": 2.822, "c": 20.208}, "sites": [["Nb", "1a", 0, 0, 0], ["Nb", "2g", 0, 0, 0.2025], ["Nb", "2g", 0, 0, 0.4063], ["Ru", "1d", 0.5, 0.5, 0.5], ["Pt", "2h", 0.5, 0.5, 0.1013], ["Pt", "2h", 0.5, 0.5, 0.3025]], "relaxed_in": "r²SCAN", "starting_structure": "a calculated one from the Alexandria database"}, "ground_state": {"method": "r²SCAN", "program": "dft", "energy_above_hull_meV_per_atom": 41, "magnetic_order": "none"}, "notes_on_the_results": {"notes": ["The plasma frequency is 6.33 eV in the ab plane and 3.64 along c, with a root mean square of 5.58. On their own k-mesh, these sums have 0.77 states per eV and atom at the Fermi level.", "The resistivity times λ is 6.77 × 10⁻¹⁶ Ω m² in the ab plane and 20.4 along c, with a harmonic mean of 8.71."]}, "run_times": {"this_property": ["r²SCAN single point with band energies (10 atoms, 288 k-points, bands at 70 k-points): 20 s on 4 vCPUs (AMD EPYC).", "r²SCAN single point with band energies, 4 runs (10 atoms, 288 k-points): from 11 s (bands at 155 k-points) to 20 s (bands at 320 k-points) on 16 vCPUs (AMD EPYC), summing to 67 s.", "BoltzTraP2, band interpolation and Boltzmann transport, 3 runs (10 atoms, 15 bands): from 8 s (155 irreducible k-points) to 11 s (338 irreducible k-points) on 4 vCPUs (AMD EPYC), summing to 28 s.", "Together these used 21 vCPU-minutes."]}}